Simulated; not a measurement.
{"subject": "A step of wet etching: the Si–F bond of Si(SiH₃)₃–F, attacked in water by OH⁻, with 2 further water molecules", "context": "The cluster is a free molecule that stands for one site of silicon after a halogen's etch, with no lattice to hold it. The etchant is met in TMAH, KOH and ammonia baths. Clusters and etchants are crossed systematically, so this needn't be a workable etch, and one step's rate isn't a film's etch rate.", "cluster_smiles": "[SiH3][Si:1]([SiH3])([SiH3])[F:2]", "etchant_smiles": "[OH-:3]", "numbered_atoms": "1 is the centre, 2 leaves it, and 3 or an atom like it attacks. Protons on N, O, S and halogens are free to move, so the names are of the starting forms.", "total_charge": -1, "method": {"search": "A learned potential (OrbMol-v2), with a correction for the solvent that we fitted to DFT, searched at random for the complexes, intermediates and saddles, with protons passing directly or by way of the other molecules. It kept only paths on which the named etchant breaks the named bond, though a water may bind the centre too, and which leave the cluster's other bonds whole. So an attack by another of the molecules, on another bond or on a capping group may be faster. Most of that search ran on a quicker network that we taught to copy the potential, which then refined the lowest. All structures are closed shells, so no path by way of radicals, or of the solid's own electrons and holes, was searched.", "structures_and_vibrations": "B3LYP-D4 in PySCF, in a C-PCM continuum of water with SMD's radii (but at least 2 Å for metals), then converged the lowest candidates, followed each saddle downhill to both its ends by relaxations in short steps, and gave the vibrations, by differences of its forces. Its basis is def2-SVP on H to F, and def2-TZVP on heavier atoms without the main groups' f functions, with diffuse functions on N, chalcogens and halogens. Every structure, vibration and energy here is from DFT or beyond. ", "energies": "Final energies are single points by PySCF, in the def2-TZVPD basis with density fitting, in SMD's continuum of water at 25 °C, with SMD18's radii for Br and I and at least 2 Å for each metal. Elements past Kr have def2's scalar-relativistic core potentials, and there is no other relativity, no spin–orbit coupling and no counterpoise correction. The second continuum is C-PCM, with 1.2 times the van der Waals radii (1.32 Å for H, and at least 2.4 Å for metals) and no surface tensions. The values in a vacuum are on the same structures. There most ions with two or more negative charges don't bind their last electrons, which only the basis holds in. CCSD(T) is a composite estimate of its basis limit in a vacuum, with ωB97M-V's solvation energy added: Hartree–Fock in quadruple zeta, MP2's correlation extrapolated from triple and quadruple zeta (both by PySCF), and Psi4's DLPNO-CCSD(T) less its local MP2 in triple zeta, with its normal cut-offs, but for a tight one on pairs and looser ones on triples. The bases are jun-cc-pV(n+d)Z for H, B to F and Al to Cl, cc-pwCVnZ for the d block, and aug-cc-pwCVnZ less its highest diffuse shell for the heavier p block, with core potentials from Cu on. The d block's outer cores and the heavier p block's d shells are correlated, and other cores are frozen. On 14 small reactions of ours, the local approximation was 0.014 eV (0.6% of their mean size) from canonical CCSD(T) on average, and at most 0.04 eV (3%), and bound every complex a little too weakly.", "charges_and_bond_orders": "Charges, Wiberg's bond orders (both in intrinsic atomic orbitals) and frontier levels are ωB97M-V's in SMD. Atoms are numbered by their lines in that point's own structure, and angles are in degrees.", "free_energies": "A free energy adds to each method's energy the zero-point and thermal terms of a rigid rotor and harmonic oscillator, with Grimme's free-rotor entropy for soft modes, at 1 mol/L. Each state is the lowest arrangement that was found for it, with no symmetry number or entropy of conformers, so values are for one bond. Changes of conformer and of hydrogen bonds, the moves of protons away from an intermediate's centre or within the reactants' and products' complexes, and a metal's uptake of water are all taken to be fast.", "barriers_and_rates": "The barrier is the largest rise in free energy along the path, from the separate reactants, their complex, or any intermediate that is reached before that rise's top. B3LYP-D4, with estimated thermal terms, judges which minima off the path are so reached. But where such a minimum seemed deep enough to raise the barrier, and its way in lay within about 30 kJ/mol of that top, ωB97M-V at 25 °C settles it for all methods. Every method's barrier is along the path that is lowest by ωB97M-V, which needn't be its own lowest. Rates are Eyring's, with no tunnelling or recrossing. The continuum is that of pure water at 25 °C at every temperature, which is a rough stand-in for a hot or concentrated bath, and its own entropy is counted in the energy. Bringing molecules together costs a gas's entropy here, so a barrier from the separate reactants probably grows too fast with temperature, by roughly 15 kJ/mol in 100 K, and these rates give no reliable activation energy."}, "known_errors": "These calculations missed their check against measurements, in every method. On 31 measured rates of molecules in water, ωB97M-V's barriers are 13 kJ/mol (17%) off on average, which is over a hundredfold in rate. It orders 49 of 53 clearly different pairs of molecules' rates rightly, but its differences are about as far off as the measured ones are large. Against 19 etch rates of Si, Ge and their compounds, each taken as one site's barrier, it's 27 kJ/mol (30%) off, and orders only 16 of 21 clear pairs rightly, so it doesn't predict selectivities. Its 22 activation energies are 30 kJ/mol (51%) too low on average. No molecule tested an oxidation, fluoride's attack on Si, or any bond of Si or Ge but Si–O, and nothing tested HfO₂, ZrO₂, a low-k film or any III–V compound but AlN. Water's own path also runs in such a bath, so a barrier above water's doesn't mean that this etchant slows the step. In our own tests, three new searches in place of the one, with an earlier and less thorough way of following them up, moved 102 barriers by 4 kJ/mol (6%) on average, 13 of them by over 10, and by at most 26. Converging and vibrating the structures again in a triple-zeta basis on every atom moved 21 smaller cases' barriers by 1.2 kJ/mol (1.4%) on average, and by at most 4. The forces leave out the grid's response. Adding it, on a finer grid, moved 34 structures' free energies by 0.3 kJ/mol on average (0.4% of a typical barrier), and by at most 3.", "separate_reactants": {"about": "The zero of every level is the cluster alone at 1 mol/L, and the etchant together with its waters at 1 mol/L, each in the continuum.", "cluster": {"centre": "Si2", "centre's_charge": 0.55, "centre's_neighbours": [{"atoms": "Si2–F1", "group": "F, which leaves", "length_ang": 1.655, "bond_order": 0.59, "charge": -0.59, "hydrogen_bonds_accepted": 0}, {"atoms": "Si2–Si3", "group": "SiH₃", "length_ang": 2.353, "bond_order": 0.97, "charge": 0.38, "angle_from_the_leaving_atom": 108}, {"atoms": "Si2–Si4", "group": "SiH₃", "length_ang": 2.353, "bond_order": 0.97, "charge": 0.38, "angle_from_the_leaving_atom": 108}, {"atoms": "Si2–Si5", "group": "SiH₃", "length_ang": 2.353, "bond_order": 0.97, "charge": 0.38, "angle_from_the_leaving_atom": 108}], "highest_filled_eV": -9.659, "lowest_empty_eV": 0.557}, "etchant_with_its_waters": {"molecules": "OH⁻ + 2 H₂O", "highest_filled_eV": -9.597}}, "mechanism": "associative: the centre takes a new group, and the bond breaks afterwards", "lowest_path_found": [{"point": "the reactants' complex", "molecules": "Si₄H₉F + OH⁻ + 2 H₂O", "free_energy_at_25_C_kJ_per_mol": {"ωB97M-V": 33.4, "PBE0-D3(BJ)": 34.2, "r²SCAN-D4": 31.4, "LC-ωPBE-D3(BJ)": 35.6, "CCSD(T)": 34.3, "ωB97M-V in C-PCM": 39.7}, "energy_without_thermal_terms_by_ωB97M-V_kJ_per_mol": -19.8, "centre": "Si2", "centre's_charge": 0.52, "centre's_neighbours": [{"atoms": "Si2–F5", "group": "F, which leaves", "length_ang": 1.664, "bond_order": 0.58, "charge": -0.57, "hydrogen_bonds_accepted": 1}, {"atoms": "Si2–Si1", "group": "SiH₃", "length_ang": 2.352, "bond_order": 0.97, "charge": 0.37, "angle_from_the_leaving_atom": 108}, {"atoms": "Si2–Si3", "group": "SiH₃", "length_ang": 2.352, "bond_order": 0.97, "charge": 0.39, "angle_from_the_leaving_atom": 107}, {"atoms": "Si2–Si4", "group": "SiH₃", "length_ang": 2.352, "bond_order": 0.97, "charge": 0.39, "angle_from_the_leaving_atom": 107}]}, {"point": "held point 1", "what": "No lower saddle was found for this part, in which Si2–O6 forms and H19 moves from O6 to O7. In its place this is the structure relaxed with Si2–O6 held apart, from which DFT falls to the bonded side when it's let go.", "force_left_on_that_bond_eV_per_ang": 0.12, "free_energy_at_25_C_kJ_per_mol": {"ωB97M-V": 32.4, "PBE0-D3(BJ)": 36.8, "r²SCAN-D4": 33.0, "LC-ωPBE-D3(BJ)": 35.9, "CCSD(T)": 36.7, "ωB97M-V in C-PCM": 36.1}, "energy_without_thermal_terms_by_ωB97M-V_kJ_per_mol": -23.2, "note": "By ωB97M-V, with the thermal terms, it lies under a neighbouring minimum, and so is no barrier from that side.", "centre": "Si2", "centre's_charge": 0.54, "centre's_neighbours": [{"atoms": "Si2–F5", "group": "F, which leaves", "length_ang": 1.664, "bond_order": 0.57, "charge": -0.6, "hydrogen_bonds_accepted": 0}, {"atoms": "Si2–Si1", "group": "SiH₃", "length_ang": 2.358, "bond_order": 0.96, "charge": 0.39, "angle_from_the_leaving_atom": 106}, {"atoms": "Si2–Si3", "group": "SiH₃", "length_ang": 2.357, "bond_order": 0.97, "charge": 0.38, "angle_from_the_leaving_atom": 104}, {"atoms": "Si2–Si4", "group": "SiH₃", "length_ang": 2.354, "bond_order": 0.97, "charge": 0.38, "angle_from_the_leaving_atom": 104}, {"atoms": "Si2–O6", "group": "OH₂", "length_ang": 3.366, "bond_order": 0, "charge": -0.86, "hydrogen_bonds_accepted": 0, "angle_from_the_leaving_atom": 172}]}, {"point": "intermediate 1", "what": "an adduct", "molecules": "Si₄H₁₀OF⁻ + 2 H₂O", "free_energy_at_25_C_kJ_per_mol": {"ωB97M-V": -31.5, "PBE0-D3(BJ)": -19.1, "r²SCAN-D4": -22.2, "LC-ωPBE-D3(BJ)": -26.7, "CCSD(T)": -21.5, "ωB97M-V in C-PCM": -37.6}, "energy_without_thermal_terms_by_ωB97M-V_kJ_per_mol": -90.7, "centre": "Si2", "centre's_charge": 0.56, "centre's_neighbours": [{"atoms": "Si2–F5", "group": "F, which leaves", "length_ang": 2.1, "bond_order": 0.22, "charge": -0.69, "hydrogen_bonds_accepted": 1}, {"atoms": "Si2–Si1", "group": "SiH₃", "length_ang": 2.341, "bond_order": 0.96, "charge": 0.38, "angle_from_the_leaving_atom": 79}, {"atoms": "Si2–Si3", "group": "SiH₃", "length_ang": 2.338, "bond_order": 0.96, "charge": 0.38, "angle_from_the_leaving_atom": 80}, {"atoms": "Si2–Si4", "group": "SiH₃", "length_ang": 2.344, "bond_order": 0.95, "charge": 0.36, "angle_from_the_leaving_atom": 80}, {"atoms": "Si2–O6", "group": "OH", "length_ang": 1.77, "bond_order": 0.57, "charge": -0.91, "hydrogen_bonds_accepted": 1, "angle_from_the_leaving_atom": 177}], "imaginary_modes_counted_as_real_per_cm": ["46i"]}, {"point": "saddle 1", "what": "Between the two ends of its descents, Si2–F5 breaks.", "unstable_mode_per_cm": "127i", "that_mode_mostly_changes": ["Si2–F5"], "free_energy_at_25_C_kJ_per_mol": {"ωB97M-V": -16.8, "PBE0-D3(BJ)": -8.0, "r²SCAN-D4": -13.0, "LC-ωPBE-D3(BJ)": -10.2, "CCSD(T)": -7.7, "ωB97M-V in C-PCM": -25.9}, "energy_without_thermal_terms_by_ωB97M-V_kJ_per_mol": -82.9, "centre": "Si2", "centre's_charge": 0.63, "centre's_neighbours": [{"atoms": "Si2–F5", "group": "F, which leaves", "length_ang": 2.201, "bond_order": 0.18, "charge": -0.71, "hydrogen_bonds_accepted": 1}, {"atoms": "Si2–Si1", "group": "SiH₃", "length_ang": 2.39, "bond_order": 0.89, "charge": 0.27, "angle_from_the_leaving_atom": 174}, {"atoms": "Si2–Si3", "group": "SiH₃", "length_ang": 2.344, "bond_order": 0.94, "charge": 0.37, "angle_from_the_leaving_atom": 79}, {"atoms": "Si2–Si4", "group": "SiH₃", "length_ang": 2.347, "bond_order": 0.94, "charge": 0.33, "angle_from_the_leaving_atom": 86}, {"atoms": "Si2–O6", "group": "OH", "length_ang": 1.697, "bond_order": 0.7, "charge": -0.88, "hydrogen_bonds_accepted": 1, "angle_from_the_leaving_atom": 79}]}, {"point": "the products' complex", "molecules": "Si₄H₁₀O + F⁻ + 2 H₂O", "free_energy_at_25_C_kJ_per_mol": {"ωB97M-V": -46.7, "PBE0-D3(BJ)": -49.6, "r²SCAN-D4": -48.7, "LC-ωPBE-D3(BJ)": -49.3, "CCSD(T)": -45.9, "ωB97M-V in C-PCM": -49.9}, "energy_without_thermal_terms_by_ωB97M-V_kJ_per_mol": -102.5, "centre": "Si2", "centre's_charge": 0.54, "centre's_neighbours": [{"atoms": "Si2–F5", "group": "F, which leaves", "length_ang": 3.549, "bond_order": 0, "charge": -0.69, "hydrogen_bonds_accepted": 3}, {"atoms": "Si2–Si1", "group": "SiH₃", "length_ang": 2.35, "bond_order": 0.97, "charge": 0.37}, {"atoms": "Si2–Si3", "group": "SiH₃", "length_ang": 2.357, "bond_order": 0.94, "charge": 0.34}, {"atoms": "Si2–Si4", "group": "SiH₃", "length_ang": 2.356, "bond_order": 0.95, "charge": 0.34}, {"atoms": "Si2–O6", "group": "OH", "length_ang": 1.658, "bond_order": 0.78, "charge": -0.95, "hydrogen_bonds_accepted": 0}], "imaginary_modes_counted_as_real_per_cm": ["24i"]}], "barrier": {"at_25_C_kJ_per_mol": {"ωB97M-V": 33.4, "PBE0-D3(BJ)": 36.8, "r²SCAN-D4": 33.0, "LC-ωPBE-D3(BJ)": 35.9, "CCSD(T)": 36.7, "ωB97M-V in C-PCM": 39.7}, "range_over_the_methods_kJ_per_mol": 6.7, "that_range_as_percent_of_ωB97M-V's_barrier": 20, "by_ωB97M-V_it_runs": "from the separate reactants to the reactants' complex", "its_parts_by_ωB97M-V_kJ_per_mol": {"energy_in_a_vacuum": -22.2, "the_continuum": 2.3, "zero_point_energy": 6.9, "thermal_enthalpy": 2.8, "minus_T_times_entropy": 43.5}, "the_same_rise_by_the_structures'_B3LYP-D4_kJ_per_mol": 34.4}, "rates": [{"celsius": 25, "barrier_by_ωB97M-V_kJ_per_mol": 33.4, "log10_of_the_rate_per_second_with_1_mol_per_L_of_etchant": {"ωB97M-V": 6.9, "PBE0-D3(BJ)": 6.3, "r²SCAN-D4": 7.0, "LC-ωPBE-D3(BJ)": 6.5, "CCSD(T)": 6.4, "ωB97M-V in C-PCM": 5.8}}, {"celsius": 80, "barrier_by_ωB97M-V_kJ_per_mol": 42.0, "log10_of_the_rate_per_second_with_1_mol_per_L_of_etchant": {"ωB97M-V": 6.7, "PBE0-D3(BJ)": 6.1, "r²SCAN-D4": 6.6, "LC-ωPBE-D3(BJ)": 6.2, "CCSD(T)": 6.1, "ωB97M-V in C-PCM": 5.7}}], "net_reaction": {"about": "That bond's reaction with the neutral reagent, between separate molecules in the continuum with no explicit water, each at 1 mol/L but for water, which is pure. Against eight measured equilibria, ωB97M-V's net reactions are 28 kJ/mol (109%) too favourable for the four in which HF replaces a borate's OH, and 6 (47%) off on average for the rest. Against the NBS tables (Wagman et al., J. Phys. Chem. Ref. Data 11, Suppl. 2, 1982), ωB97M-V in SMD hydrates a lone HF 14 kJ/mol (43%) too weakly, and a water 4 kJ/mol (16%) too strongly, which by itself makes the side with HF too high.", "smiles": "F[Si]([SiH3])([SiH3])[SiH3] + O >> F + O[Si]([SiH3])([SiH3])[SiH3]", "free_energy_at_25_C_kJ_per_mol": {"ωB97M-V": 31.5, "PBE0-D3(BJ)": 28.7, "r²SCAN-D4": 32.1, "LC-ωPBE-D3(BJ)": 29.7, "CCSD(T)": 30.8, "ωB97M-V in C-PCM": 28.6}, "energy_without_thermal_terms_by_ωB97M-V_kJ_per_mol": 39.8}, "starts_in_the_search": 9158, "doubts": ["Some of these results are doubtful; see the notes after them."], "series": ["Si–F, with H or SiH₃ on the centre, in which what changes is the number of SiH₃ groups on the centre", "Si(SiH₃)₃–F with each etchant"], "structures_ang": {"the separate cluster": ["F -0.665 1.652 -1.387", "Si -0.177 0.442 -0.370", "Si -0.262 -1.583 -1.567", "Si 2.020 0.928 0.317", "Si -1.659 0.408 1.457", "H 0.639 -1.534 -2.748", "H 0.185 -2.668 -0.656", "H -1.647 -1.870 -2.024", "H 2.937 0.975 -0.852", "H 2.462 -0.149 1.241", "H 2.073 2.232 1.028", "H -1.228 -0.676 2.378", "H -1.630 1.705 2.182", "H -3.047 0.138 1.001"], "the reactants' complex": ["Si 0.404 -0.874 1.639", "Si -0.599 -0.769 -0.485", "Si -2.892 -1.280 -0.369", "Si 0.524 -2.142 -2.029", "F -0.480 0.793 -1.047", "O 1.915 2.740 1.473", "O 2.392 1.790 -0.888", "O -0.620 3.014 1.011", "H -0.243 0.071 2.583", "H 0.208 -2.264 2.131", "H 1.858 -0.587 1.564", "H -3.583 -0.364 0.574", "H -3.521 -1.166 -1.710", "H -3.026 -2.678 0.118", "H -0.097 -2.030 -3.374", "H 0.417 -3.547 -1.556", "H 1.957 -1.761 -2.119", "H 2.063 2.064 2.149", "H 1.514 1.550 -1.218", "H 2.216 2.144 0.059", "H -0.784 2.404 0.276", "H 0.376 2.892 1.219"], "held point 1": ["Si 2.874 0.418 -0.903", "Si 0.830 -0.729 -1.153", "Si -0.929 0.689 -1.822", "Si 0.384 -2.177 0.648", "F 1.036 -1.757 -2.446", "O 0.812 1.510 1.360", "O -1.624 1.039 2.067", "O -3.190 -0.869 1.318", "H 2.700 1.887 -1.035", "H 3.512 0.113 0.402", "H 3.795 -0.036 -1.983", "H -0.840 2.016 -1.166", "H -0.818 0.876 -3.295", "H -2.257 0.088 -1.529", "H 0.155 -1.438 1.911", "H -0.802 -3.019 0.344", "H 1.558 -3.075 0.823", "H 0.783 2.268 0.759", "H -0.169 1.347 1.623", "H -2.123 1.866 2.128", "H -3.117 -0.920 0.355", "H -2.570 -0.095 1.591"], "intermediate 1": ["Si -2.775 0.252 0.726", "Si -0.472 0.340 0.316", "Si 0.233 1.306 -1.692", "Si 0.790 -1.466 1.115", "F -1.063 -1.148 -1.043", "O 0.049 1.651 1.386", "O 2.740 2.102 1.239", "O 0.288 -2.664 -2.688", "H -3.556 0.613 -0.492", "H -3.223 1.182 1.807", "H -3.209 -1.114 1.134", "H 1.281 0.473 -2.346", "H -0.896 1.422 -2.656", "H 0.807 2.675 -1.535", "H 1.584 -1.138 2.338", "H 1.765 -1.938 0.091", "H -0.069 -2.633 1.464", "H -0.184 1.542 2.321", "H 3.146 1.312 1.624", "H 1.766 1.946 1.324", "H 1.205 -2.637 -2.378", "H -0.205 -2.078 -2.055"], "saddle 1": ["Si 2.018 -1.959 0.351", "Si 0.693 0.013 0.089", "Si 2.285 1.595 -0.585", "Si -0.715 -0.715 -1.642", "F -0.508 1.858 0.061", "O 0.144 0.050 1.695", "O -3.033 1.410 0.406", "O -2.590 -0.931 1.881", "H 3.076 -1.819 1.400", "H 2.741 -2.300 -0.912", "H 1.245 -3.185 0.722", "H 1.870 2.336 -1.808", "H 2.501 2.593 0.500", "H 3.617 0.991 -0.883", "H -1.460 0.351 -2.366", "H -1.716 -1.703 -1.149", "H 0.123 -1.428 -2.651", "H -0.307 0.896 1.859", "H -2.071 1.620 0.226", "H -3.441 1.310 -0.467", "H -1.620 -0.836 1.930", "H -2.852 -0.148 1.345"], "the products' complex": ["Si -1.754 -0.601 2.728", "Si -0.679 0.114 0.765", "Si -0.545 2.466 0.821", "Si 1.521 -0.730 0.779", "F -0.298 -0.621 -2.687", "O -1.558 -0.432 -0.532", "O 1.153 -2.787 -2.608", "O 1.248 1.464 -2.944", "H -1.781 -2.087 2.823", "H -3.158 -0.110 2.781", "H -1.029 -0.069 3.913", "H 0.155 2.998 -0.383", "H -1.895 3.090 0.871", "H 0.216 2.904 2.024", "H 1.524 -2.212 0.628", "H 2.349 -0.153 -0.313", "H 2.166 -0.392 2.077", "H -1.071 -0.502 -1.422", "H 1.142 -3.085 -1.687", "H 0.596 -1.961 -2.616", "H 0.651 0.675 -2.831", "H 1.047 2.033 -2.187"]}, "notes_on_the_results": {"doubts": ["The highest point of the climb is the reactants' complex, and no saddle, so the barrier is only a rough one."]}, "run_times": ["search by a learned potential (OrbMol-v2) plus a model of solvation, 4 runs (8 to 22 atoms): 19 to 1,123 s each on 16 vCPUs (AMD EPYC, Intel Xeon).", "convergence of saddles, with the descents to their ends, by B3LYP-D4 in C-PCM water, in PySCF, 2 runs (22 atoms): 312 to 564 s each on 8 vCPUs (AMD EPYC).", "relaxation of the lowest candidates by B3LYP-D4 in C-PCM water, in PySCF, 3 runs (22 atoms): 250 to 398 s each on 8 vCPUs (AMD EPYC, Intel Xeon).", "vibrations by B3LYP-D4 in C-PCM water, in PySCF, 7 runs (14 to 22 atoms): 125 to 481 s each on 16 vCPUs (AMD EPYC).", "relaxation of the lowest candidates by B3LYP-D4 in C-PCM water, in PySCF, 5 runs (2 to 15 atoms): 12 to 51 s each on 4 vCPUs (AMD EPYC).", "vibrations by B3LYP-D4 in C-PCM water, in PySCF, 3 runs (2 to 8 atoms): 7 to 53 s each on 4 vCPUs (AMD EPYC).", "search by a learned potential (OrbMol-v2) plus a model of solvation, 2 runs (2 to 3 atoms): 10 to 11 s each on 4 vCPUs (AMD EPYC).", "def2-TZVPD single points in PySCF, in four functionals in SMD water, and in ωB97M-V also in C-PCM and a vacuum, 10 runs (2 to 22 atoms): 11 to 500 s each on 4 vCPUs (AMD EPYC, Intel Xeon)."]}